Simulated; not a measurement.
{"material": "ZrOs on diamond(001)", "family": "contacts to diamond", "design": {"semiconductor": "diamond", "face": "(001)", "contact": "ZrOs", "termination": null}, "name": "ZrOs on diamond(001)", "semiconductor": "diamond", "semiconductor_face": "(001)", "contact": "ZrOs", "contact_structure": "relaxed from COD 1523503", "contact_space_group": "Pm-3m", "spin": "none, so any magnetic order is left out", "terminating_element": null, "segregated_element": null, "method": "Periodic cells of alternating semiconductor and contact, each with two interfaces and its own orientation of the contact, which takes the strain. The learned potential PET-MAD chose each cell's endings and arrangement. Our DFT code then relaxed all but the semiconductor's middle in r²SCAN (PAW, 480 eV). A barrier joins r²SCAN's Fermi level to the bulk's HSE06 band edges through the electrostatic potential in that middle, with spin–orbit coupling in the valence edge. It and the interface energy are means of the cell's two interfaces. The interface energy is against the bulk semiconductor and the strained contact, whose strain energy is the learned potential's, at the chemical potentials given, which are in the middle of any range that is left free, and against the pure element for any added atoms. That with no reservoir has each cell at the potentials that favour it least, of those that the two crystals allow. A relaxation has settled once its forces are under 0.12 eV/Å and the next step promises under 0.03 eV, or once they are under 0.35 eV/Å and two steps have gained under 0.03 eV.", "check_against_measurements": {"summary": "This method failed its comparison with measurements on such contacts. Against published hole barriers of 38 contacts on bare or terminated diamond, it was 0.62 eV off (root mean square), and 0.31 eV too high on average. The difference between two contacts or terminations was 0.66 eV off, which ties with the 0.67 eV of predicting none. Compounds and interface energies are unchecked. That comparison came before terminated faces were made to keep their order, and a rerun of most of those cases was no better. The calculated gap is 5.30 eV, against a measured 5.47 (as quoted by Baumann and Nemanich, Journal of Applied Physics 83, 2072, 1998). So these values are this method's, and aren't known to be a real contact's.", "properties": {}}, "notes": ["with one cell, the barrier is that of the arrangement found, and another search could give a different one", "every interface is clean and at 0 K; the search lets the outer 3 to 4 Å of each crystal mix, which for a reactive metal can take up most or all of the contact, as that may be only 11 Å thick", "the search is short and can miss the lowest arrangement, and the barriers have no image lowering or band bending", "the k-mesh is shifted to leave out the zone's centre, so states at a band's very edge aren't sampled; a negative barrier means that the Fermi level lies in the band, and its size is rough", "VASP supplied the band edges' small steps from the k-mesh to the true extrema, and the spin–orbit shift"], "electron_barrier_eV": 4.5, "hole_barrier_eV": 0.8, "hse06_band_gap_eV": 5.3, "interface_energy_J_per_m2": 3.17, "interface_energy_with_no_reservoir_J_per_m2": 3.67, "values_are": "means over the cells", "cells_without_a_result": 0, "barrier_standard_error_eV": 0.14, "barrier_standard_error_is": "from the 0.14 eV by which such a contact's cells usually scatter", "chemical_potentials_against_the_elements_eV": {"C": 0.0, "Zr": -0.63, "Os": -0.63}, "cells": [{"contact_face": "(100)", "contact_strains_percent": [-2.7, -2.7], "area_angstrom2": 50.7, "formula": "C178Os20Zr25", "electron_barrier_eV": 4.5, "hole_barrier_eV": 0.8, "interface_energy_J_per_m2": 3.17, "k_mesh": [4, 4, 1], "largest_force_eV_per_angstrom": 0.204, "relaxation_settled": true, "thickest_mixed_layer_angstrom": 0.0, "contact_atoms": 45, "contact_atoms_over_3.6_angstrom_from_the_semiconductors": 33, "structure_from_the_learned_potential": {"lattice_angstrom": [[5.035, 5.035, 0.0], [-5.035, 5.035, 0.0], [0.995, 1.755, 35.973]], "species": ["Os", "Os", "Os", "Os", "Os", "Zr", "Zr", "Zr", "Zr", "Zr", "C", "C", "C", "C", "C", "C", "C", "C", "C", "C", "C", "C", "C", "C", "C", "C", "C", "C", "C", "C", "C", "C", "C", "C", "C", "C", "C", "C", "C", "C", "C", "C", "C", "C", "C", "C", "C", "C", "C", "C", "C", "C", "C", "C", "C", "C", "C", "C", "C", "C", "C", "C", "C", "C", "C", "C", "C", "C", "C", "C", "C", "C", "C", "C", "C", "C", "C", "C", "C", "C", "C", "C", "C", "C", "C", "C", "C", "C", "C", "C", "C", "C", "C", "C", "C", "C", "C", "C", "C", "C", "C", "C", "C", "C", "C", "C", "C", "C", "C", "C", "C", "C", "C", "C", "C", "C", "C", "C", "C", "C", "C", "C", "C", "C", "C", "C", "C", "C", "C", "C", "C", "C", "C", "C", "C", "C", "C", "C", "C", "C", "C", "C", "C", "C", "C", "C", "C", "C", "C", "C", "C", "C", "C", "C", "C", "C", "C", "C", "C", "C", "C", "C", "C", "C", "C", "C", "C", "C", "C", "C", "C", "C", "C", "C", "C", "C", "C", "C", "C", "C", "C", "C", "C", "C", "C", "C", "C", "C", "Zr", "Zr", "Zr", "Zr", "Zr", "Os", "Os", "Os", "Os", "Os", "Zr", "Zr", "Zr", "Zr", "Zr", "Os", "Os", "Os", "Os", "Os", "Zr", "Zr", "Zr", "Zr", "Zr", "Os", "Os", "Os", "Os", "Os", "Zr", "Zr", "Zr", "Zr", "Zr"], "cartesian_positions_angstrom": [[-1.553, 4.675, -12.571], [2.492, 6.687, -12.551], [1.463, 3.662, -12.541], [0.503, 0.61, -12.534], [-0.533, 7.718, -12.522], [-3.473, 3.612, -10.898], [0.411, 5.702, -10.897], [-0.477, 2.592, -10.759], [3.521, 4.721, -10.72], [-2.523, 6.698, -10.705], [1.556, 3.721, -10.301], [0.864, 3.774, -8.892], [-0.858, 6.282, -8.874], [-0.801, 1.247, -8.857], [0.866, 1.282, -8.842], [-0.928, 3.767, -8.846], [0.835, 6.321, -8.818], [-0.783, 8.796, -8.807], [0.816, 8.824, -8.795], [-1.184, 5.026, -8.039], [-1.159, 7.545, -8.03], [3.874, 5.037, -8.029], [1.153, 5.054, -8.028], [-1.184, 2.508, -8.026], [-3.871, 5.045, -8.013], [1.176, 2.518, -8.012], [1.162, 7.558, -8.0], [2.512, 5.033, -7.222], [-2.512, 7.552, -7.202], [-2.522, 5.042, -7.203], [2.513, 7.547, -7.192], [-0.01, 5.028, -7.028], [-0.0, 2.522, -7.03], [0.002, 0.01, -7.017], [-0.005, 7.546, -7.012], [2.518, 3.78, -6.285], [2.508, 6.283, -6.283], [-2.518, 6.294, -6.272], [-2.518, 3.781, -6.278], [-0.001, 3.772, -6.179], [-0.004, 6.291, -6.174], [-0.006, 8.812, -6.171], [-0.011, 1.262, -6.171], [1.272, 3.779, -5.336], [-3.77, 6.294, -5.337], [3.759, 3.782, -5.334], [3.751, 6.298, -5.339], [-1.272, 3.775, -5.338], [1.268, 6.294, -5.336], [-1.274, 6.293, -5.333], [-3.766, 3.774, -5.337], [1.272, 2.517, -4.448], [1.272, 5.04, -4.448], [-1.27, 7.556, -4.446], [-3.762, 5.033, -4.448], [3.763, 5.041, -4.447], [-1.273, 5.033, -4.449], [1.271, 7.553, -4.446], [-1.272, 2.518, -4.448], [0.0, 0.0, -3.561], [0.0, 2.518, -3.561], [-2.518, 2.518, -3.561], [-2.518, 5.036, -3.561], [2.518, 2.518, -3.561], [2.518, 5.036, -3.561], [0.0, 5.036, -3.561], [0.0, 7.553, -3.561], [0.0, 1.259, -2.67], [0.0, 3.777, -2.67], [-2.518, 3.777, -2.67], [-2.518, 6.294, -2.67], [2.518, 3.777, -2.67], [2.518, 6.294, -2.67], [0.0, 6.294, -2.67], [0.0, 8.812, -2.67], [-3.777, 3.777, -1.78], [1.259, 1.259, -1.78], [3.777, 6.294, -1.78], [-1.259, 3.777, -1.78], [-1.259, 6.294, -1.78], [3.777, 3.777, -1.78], [1.259, 3.777, -1.78], [1.259, 6.294, -1.78], [-3.777, 5.036, -0.89], [1.259, 2.518, -0.89], [-1.259, 2.518, -0.89], [-1.259, 5.036, -0.89], [-1.259, 7.553, -0.89], [3.777, 5.036, -0.89], [1.259, 5.036, -0.89], [1.259, 7.553, -0.89], [-2.518, 2.518, 0.0], [-2.518, 5.036, 0.0], [0.0, 0.0, 0.0], [0.0, 2.518, 0.0], [0.0, 5.036, 0.0], [0.0, 7.553, 0.0], [2.518, 2.518, 0.0], [2.518, 5.036, 0.0], [-2.518, 3.777, 0.89], [-2.518, 6.294, 0.89], [0.0, 1.259, 0.89], [0.0, 3.777, 0.89], [0.0, 6.294, 0.89], [0.0, 8.812, 0.89], [2.518, 3.777, 0.89], [2.518, 6.294, 0.89], [3.777, 6.294, 1.78], [-1.259, 3.777, 1.78], [-3.777, 3.777, 1.78], [1.259, 1.259, 1.78], [1.259, 3.777, 1.78], [1.259, 6.294, 1.78], [-1.259, 6.294, 1.78], [3.777, 3.777, 1.78], [-1.259, 2.518, 2.67], [-1.259, 5.036, 2.67], [-3.777, 5.036, 2.67], [1.259, 2.518, 2.67], [1.259, 5.036, 2.67], [1.259, 7.553, 2.67], [-1.259, 7.553, 2.67], [3.777, 5.036, 2.67], [0.0, 0.0, 3.561], [0.0, 2.518, 3.561], [-2.518, 2.518, 3.561], [-2.518, 5.036, 3.561], [2.518, 2.518, 3.561], [2.518, 5.036, 3.561], [0.0, 5.036, 3.561], [0.0, 7.553, 3.561], [-2.514, 6.294, 4.446], [-2.519, 3.777, 4.446], [2.514, 6.295, 4.446], [2.517, 3.776, 4.442], [-0.007, 3.776, 4.455], [0.003, 6.295, 4.455], [-0.008, 1.26, 4.456], [0.002, 8.812, 4.453], [-1.269, 6.289, 5.339], [1.271, 3.768, 5.336], [3.762, 3.773, 5.336], [-3.764, 3.78, 5.343], [-3.764, 6.3, 5.334], [1.272, 6.28, 5.346], [-1.277, 3.775, 5.343], [3.757, 6.291, 5.344], [1.264, 5.018, 6.236], [-3.764, 5.046, 6.227], [-1.278, 5.03, 6.23], [1.265, 7.549, 6.223], [3.762, 5.031, 6.23], [-1.266, 7.55, 6.226], [1.278, 2.515, 6.235], [-1.273, 2.517, 6.231], [-0.01, 5.021, 7.076], [-0.004, 7.555, 7.072], [-0.001, 0.005, 7.069], [-0.0, 2.516, 7.073], [2.514, 5.039, 7.172], [-2.52, 5.027, 7.175], [-2.523, 2.506, 7.166], [-2.505, 7.559, 7.178], [-0.006, 6.281, 7.907], [0.005, 8.826, 7.917], [0.002, 1.266, 7.924], [-0.004, 3.762, 7.937], [2.512, 6.288, 8.1], [-2.519, 3.766, 8.096], [-2.514, 6.298, 8.093], [2.512, 3.782, 8.105], [1.158, 6.298, 8.896], [1.173, 1.258, 8.907], [1.168, 8.823, 8.91], [-1.163, 6.288, 8.925], [-1.182, 1.254, 8.922], [1.163, 3.792, 8.932], [-1.166, 8.817, 8.924], [-1.186, 3.775, 8.942], [0.816, 7.564, 9.688], [-0.785, 7.539, 9.702], [0.837, 5.061, 9.716], [-4.173, 5.058, 9.74], [-0.919, 2.512, 9.741], [4.23, 5.027, 9.752], [-0.86, 5.03, 9.774], [0.858, 2.514, 9.791], [1.546, 2.46, 11.201], [-2.536, 5.434, 11.6], [-1.527, 8.496, 11.614], [-0.492, 1.333, 11.659], [0.399, 4.435, 11.791], [1.547, 7.384, 11.793], [-0.544, 6.452, 13.419], [0.492, 9.418, 13.43], [1.453, 2.398, 13.441], [2.482, 5.421, 13.452], [-1.564, 3.408, 13.467], [0.45, 4.414, 15.111], [-0.538, 1.382, 15.096], [-1.548, 8.443, 15.073], [-2.564, 5.428, 15.082], [1.475, 7.439, 15.098], [2.475, 5.414, 16.774], [1.469, 2.397, 16.764], [0.464, 9.448, 16.775], [-0.55, 6.43, 16.767], [-1.552, 3.404, 16.778], [0.463, 4.411, 18.434], [-0.544, 1.389, 18.442], [-1.55, 8.442, 18.43], [-2.557, 5.422, 18.433], [1.471, 7.435, 18.434], [2.476, 5.418, 20.105], [1.471, 2.398, 20.088], [0.457, 9.451, 20.103], [-0.544, 6.425, 20.092], [-1.553, 3.399, 20.104], [0.47, 4.403, 21.775], [-0.542, 1.393, 21.798], [-1.558, 8.45, 21.786], [-2.552, 5.425, 21.77], [1.457, 7.434, 21.76]]}, "structure_relaxed_in_r2scan": {"lattice_angstrom": [[5.035, 5.035, 0.0], [-5.035, 5.035, 0.0], [0.973, 1.78, 35.945]], "species": ["Os", "Os", "Os", "Os", "Os", "Zr", "Zr", "Zr", "Zr", "Zr", "C", "C", "C", "C", "C", "C", "C", "C", "C", "C", "C", "C", "C", "C", "C", "C", "C", "C", "C", "C", "C", "C", "C", "C", "C", "C", "C", "C", "C", "C", "C", "C", "C", "C", "C", "C", "C", "C", "C", "C", "C", "C", "C", "C", "C", "C", "C", "C", "C", "C", "C", "C", "C", "C", "C", "C", "C", "C", "C", "C", "C", "C", "C", "C", "C", "C", "C", "C", "C", "C", "C", "C", "C", "C", "C", "C", "C", "C", "C", "C", "C", "C", "C", "C", "C", "C", "C", "C", "C", "C", "C", "C", "C", "C", "C", "C", "C", "C", "C", "C", "C", "C", "C", "C", "C", "C", "C", "C", "C", "C", "C", "C", "C", "C", "C", "C", "C", "C", "C", "C", "C", "C", "C", "C", "C", "C", "C", "C", "C", "C", "C", "C", "C", "C", "C", "C", "C", "C", "C", "C", "C", "C", "C", "C", "C", "C", "C", "C", "C", "C", "C", "C", "C", "C", "C", "C", "C", "C", "C", "C", "C", "C", "C", "C", "C", "C", "C", "C", "C", "C", "C", "C", "C", "C", "C", "C", "C", "C", "Zr", "Zr", "Zr", "Zr", "Zr", "Os", "Os", "Os", "Os", "Os", "Zr", "Zr", "Zr", "Zr", "Zr", "Os", "Os", "Os", "Os", "Os", "Zr", "Zr", "Zr", "Zr", "Zr", "Os", "Os", "Os", "Os", "Os", "Zr", "Zr", "Zr", "Zr", "Zr"], "cartesian_positions_angstrom": [[-1.48, 4.631, -12.552], [2.565, 6.634, -12.524], [1.537, 3.626, -12.555], [0.584, 0.568, -12.488], [-0.458, 7.674, -12.481], [-3.376, 3.573, -10.876], [0.438, 5.66, -10.881], [-0.385, 2.567, -10.692], [3.573, 4.723, -10.687], [-2.463, 6.691, -10.632], [1.628, 3.7, -10.295], [0.971, 3.77, -8.905], [-0.834, 6.282, -8.875], [-0.797, 1.241, -8.855], [0.861, 1.288, -8.86], [-1.02, 3.762, -8.878], [0.85, 6.318, -8.826], [-0.775, 8.781, -8.799], [0.82, 8.818, -8.801], [-1.194, 5.021, -8.054], [-1.156, 7.54, -8.02], [3.872, 5.03, -8.023], [1.178, 5.039, -8.044], [-1.188, 2.511, -8.036], [-3.862, 5.047, -8.027], [1.186, 2.526, -8.021], [1.168, 7.55, -8.001], [2.521, 5.033, -7.209], [-2.509, 7.554, -7.205], [-2.524, 5.039, -7.21], [2.512, 7.542, -7.203], [-0.006, 5.015, -7.06], [0.002, 2.533, -7.049], [0.011, 0.011, -7.026], [0.004, 7.542, -7.013], [2.517, 3.773, -6.284], [2.52, 6.29, -6.282], [-2.511, 6.295, -6.286], [-2.519, 3.774, -6.286], [-0.007, 3.776, -6.191], [0.0, 6.279, -6.187], [-0.005, 8.813, -6.175], [0.002, 1.268, -6.186], [1.266, 3.776, -5.345], [-3.758, 6.297, -5.343], [3.759, 3.779, -5.338], [3.767, 6.296, -5.34], [-1.275, 3.778, -5.342], [1.273, 6.283, -5.342], [-1.269, 6.289, -5.342], [-3.764, 3.776, -5.341], [1.272, 2.519, -4.453], [1.272, 5.031, -4.451], [-1.271, 7.552, -4.452], [-3.764, 5.034, -4.452], [3.765, 5.035, -4.45], [-1.273, 5.035, -4.451], [1.27, 7.55, -4.454], [-1.272, 2.518, -4.453], [0.0, 0.0, -3.561], [0.0, 2.518, -3.561], [-2.518, 2.518, -3.561], [-2.518, 5.036, -3.561], [2.518, 2.518, -3.561], [2.518, 5.036, -3.561], [0.0, 5.036, -3.561], [0.0, 7.553, -3.561], [0.0, 1.259, -2.67], [0.0, 3.777, -2.67], [-2.518, 3.777, -2.67], [-2.518, 6.294, -2.67], [2.518, 3.777, -2.67], [2.518, 6.294, -2.67], [0.0, 6.294, -2.67], [0.0, 8.812, -2.67], [-3.777, 3.777, -1.78], [1.259, 1.259, -1.78], [3.777, 6.294, -1.78], [-1.259, 3.777, -1.78], [-1.259, 6.294, -1.78], [3.777, 3.777, -1.78], [1.259, 3.777, -1.78], [1.259, 6.294, -1.78], [-3.777, 5.036, -0.89], [1.259, 2.518, -0.89], [-1.259, 2.518, -0.89], [-1.259, 5.036, -0.89], [-1.259, 7.553, -0.89], [3.777, 5.036, -0.89], [1.259, 5.036, -0.89], [1.259, 7.553, -0.89], [-2.518, 2.518, 0.0], [-2.518, 5.036, 0.0], [0.0, 0.0, 0.0], [0.0, 2.518, 0.0], [0.0, 5.036, 0.0], [0.0, 7.553, 0.0], [2.518, 2.518, 0.0], [2.518, 5.036, 0.0], [-2.518, 3.777, 0.89], [-2.518, 6.294, 0.89], [0.0, 1.259, 0.89], [0.0, 3.777, 0.89], [0.0, 6.294, 0.89], [0.0, 8.812, 0.89], [2.518, 3.777, 0.89], [2.518, 6.294, 0.89], [3.777, 6.294, 1.78], [-1.259, 3.777, 1.78], [-3.777, 3.777, 1.78], [1.259, 1.259, 1.78], [1.259, 3.777, 1.78], [1.259, 6.294, 1.78], [-1.259, 6.294, 1.78], [3.777, 3.777, 1.78], [-1.259, 2.518, 2.67], [-1.259, 5.036, 2.67], [-3.777, 5.036, 2.67], [1.259, 2.518, 2.67], [1.259, 5.036, 2.67], [1.259, 7.553, 2.67], [-1.259, 7.553, 2.67], [3.777, 5.036, 2.67], [0.0, 0.0, 3.561], [0.0, 2.518, 3.561], [-2.518, 2.518, 3.561], [-2.518, 5.036, 3.561], [2.518, 2.518, 3.561], [2.518, 5.036, 3.561], [0.0, 5.036, 3.561], [0.0, 7.553, 3.561], [-2.518, 6.295, 4.447], [-2.521, 3.777, 4.447], [2.518, 6.294, 4.448], [2.518, 3.776, 4.448], [-0.001, 3.776, 4.453], [0.001, 6.294, 4.454], [0.001, 1.26, 4.456], [0.001, 8.812, 4.455], [-1.271, 6.296, 5.341], [1.27, 3.775, 5.343], [3.766, 3.781, 5.341], [-3.765, 3.778, 5.343], [-3.763, 6.297, 5.344], [1.27, 6.293, 5.342], [-1.274, 3.779, 5.341], [3.764, 6.295, 5.344], [1.273, 5.029, 6.233], [-3.756, 5.04, 6.232], [-1.271, 5.034, 6.232], [1.273, 7.554, 6.228], [3.769, 5.04, 6.234], [-1.273, 7.559, 6.229], [1.268, 2.518, 6.237], [-1.278, 2.52, 6.233], [-0.0, 5.026, 7.075], [-0.0, 7.556, 7.066], [0.005, 0.011, 7.078], [-0.008, 2.521, 7.081], [2.521, 5.032, 7.173], [-2.512, 5.042, 7.177], [-2.522, 2.521, 7.179], [-2.516, 7.558, 7.176], [-0.0, 6.286, 7.905], [0.009, 8.825, 7.918], [0.002, 1.275, 7.939], [-0.004, 3.764, 7.945], [2.511, 6.286, 8.092], [-2.523, 3.787, 8.1], [-2.507, 6.301, 8.096], [2.521, 3.779, 8.105], [1.166, 6.299, 8.892], [1.186, 1.269, 8.91], [1.175, 8.826, 8.916], [-1.158, 6.284, 8.916], [-1.189, 1.256, 8.926], [1.174, 3.787, 8.934], [-1.164, 8.808, 8.916], [-1.19, 3.765, 8.938], [0.82, 7.564, 9.691], [-0.778, 7.527, 9.695], [0.848, 5.066, 9.719], [-4.176, 5.065, 9.751], [-0.989, 2.51, 9.764], [4.237, 5.019, 9.744], [-0.836, 5.023, 9.764], [0.948, 2.513, 9.791], [1.606, 2.44, 11.189], [-2.47, 5.437, 11.524], [-1.49, 8.493, 11.587], [-0.404, 1.3, 11.58], [0.419, 4.401, 11.771], [1.625, 7.35, 11.773], [-0.485, 6.422, 13.374], [0.56, 9.388, 13.38], [1.51, 2.374, 13.449], [2.537, 5.386, 13.417], [-1.504, 3.378, 13.44], [0.514, 4.392, 15.079], [-0.474, 1.353, 15.045], [-1.484, 8.413, 15.039], [-2.502, 5.395, 15.033], [1.54, 7.409, 15.074], [2.536, 5.387, 16.757], [1.532, 2.376, 16.738], [0.525, 9.421, 16.755], [-0.489, 6.408, 16.75], [-1.49, 3.373, 16.759], [0.518, 4.387, 18.427], [-0.487, 1.365, 18.418], [-1.494, 8.418, 18.42], [-2.499, 5.395, 18.404], [1.525, 7.409, 18.425], [2.536, 5.399, 20.101], [1.529, 2.375, 20.074], [0.515, 9.432, 20.085], [-0.488, 6.397, 20.082], [-1.494, 3.375, 20.086], [0.528, 4.381, 21.796], [-0.478, 1.37, 21.801], [-1.503, 8.42, 21.798], [-2.498, 5.399, 21.762], [1.517, 7.42, 21.761]]}}], "notes_on_the_results": {"notes": ["the search could add or remove atoms at the chemical potentials given, as if from a reservoir, and the interface energy includes what that gained; had the two crystals been their only source, with pure elements left over, the same cells would give 3.67 J/m², or less if those elements reacted in turn"]}, "run_times": ["structure search with the learned potential PET-MAD, 2 runs (223 to 245 atoms): 1,524 to 1,629 s each on 16 vCPUs (AMD EPYC).", "r²SCAN relaxation in our DFT code (223 atoms): 465 s on 16 vCPUs (AMD EPYC).", "r²SCAN single point in our DFT code (223 atoms): 572 s on 16 vCPUs (AMD EPYC)."]}